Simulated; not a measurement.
{"formula": "Sr7Cu44As23", "space_group": "Fm-3m", "property": "electric field gradients and quadrupole couplings", "method": {"name": "r²SCAN", "program": "dft", "known_error": "In our tests on 74 crystals, 83 quadrupole couplings of various elements lay typically 10% from the measured ones, and within 25% four times in five, though small ones can be far off."}, "notes": ["The gradients are for atoms at rest. Vzz is the tensor's principal value of largest size. A coupling is the size of eQVzz/h, for the isotope's tabulated quadrupole moment Q (Stone, IAEA, INDC(NDS)-0833, 2021). A site's number counts its element's sites in the structure's order."], "caution": "Some of these results are doubtful; see the notes after them.", "values": {"sites": {"Sr1": {"Vzz_1e21_V_per_m2": 0.0}, "Sr2": {"Vzz_1e21_V_per_m2": 5.18, "asymmetry": 0.0, "isotope": "87Sr", "quadrupole_coupling_size_MHz": 38.2, "highest_NQR_line_MHz": 6.36}, "Cu1": {"Vzz_1e21_V_per_m2": 2.52, "asymmetry": 0.0, "Vzz_axis": "along ⟨111⟩ (towards a neighbouring As)", "isotope": "63Cu", "quadrupole_coupling_size_MHz": 13.4, "highest_NQR_line_MHz": 6.7}, "Cu2": {"Vzz_1e21_V_per_m2": 1.67, "asymmetry": 0.66, "Vzz_axis": "along ⟨110⟩", "isotope": "63Cu", "quadrupole_coupling_size_MHz": 8.9, "highest_NQR_line_MHz": 4.76}, "Cu3": {"Vzz_1e21_V_per_m2": 1.49, "asymmetry": 0.94, "Vzz_axis": "at 83° to its shortest bond (to As)", "isotope": "63Cu", "quadrupole_coupling_size_MHz": 7.91, "highest_NQR_line_MHz": 4.51}, "As1": {"Vzz_1e21_V_per_m2": 0.0}, "As2": {"Vzz_1e21_V_per_m2": 0.0}, "As3": {"Vzz_1e21_V_per_m2": -4.58, "asymmetry": 0.0, "isotope": "75As", "quadrupole_coupling_size_MHz": 34.4, "highest_NQR_line_MHz": 17.2}, "As4": {"Vzz_1e21_V_per_m2": 9.33, "asymmetry": 0.39, "isotope": "75As", "quadrupole_coupling_size_MHz": 70.1, "highest_NQR_line_MHz": 35.9}}}, "structure": {"cell": {"a": 16.662}, "sites": [["Sr", "4a", 0, 0, 0], ["Sr", "24e", 0.245, 0, 0], ["Cu", "32f", 0.4109, 0.4109, 0.4109], ["Cu", "48h", 0, 0.1819, 0.1819], ["Cu", "96k", 0.1373, 0.1373, 0.2546], ["As", "4b", 0.5, 0.5, 0.5], ["As", "8c", 0.25, 0.25, 0.25], ["As", "32f", 0.1113, 0.1113, 0.1113], ["As", "48i", 0.5, 0.1724, 0.1724]], "relaxed_in": "r²SCAN", "starting_structure": "a measured one from the Crystallography Open Database"}, "ground_state": {"method": "r²SCAN", "program": "dft", "energy_above_hull_meV_per_atom": 7, "magnetic_order": "none"}, "notes_on_the_results": {"notes": ["By Löwdin's projections, Cu1's d orbitals hold 9.74 electrons, and dxy + dx²−y² − (dxz + dyz)/2 − dz² is +0.03, with z along the axis of Vzz; Cu2's d orbitals hold 9.75 electrons, and dxy + dx²−y² − (dxz + dyz)/2 − dz² is +0.02, with z along the axis of Vzz; Cu3's d orbitals hold 9.79 electrons, and dxy + dx²−y² − (dxz + dyz)/2 − dz² is −0.01, with z along the axis of Vzz. These counts move charge from anions to cations, so they compare only between sites with like neighbours, and to about 0.03 electron. A positive imbalance makes Vzz more positive, but uneven p orbitals, which aren't counted, often outweigh it.", "At Sr2, As3 and As4, a coarser mesh of k-points may change the gradient by up to a quarter, or by 0.04 × 10²¹ V/m² where it is small.", "Where the asymmetry is near 1, Vzz's sign and axis say little."]}, "run_times": {"this_property": ["r²SCAN single point with electric field gradients, 2 runs (74 atoms): 61 s (5×5×5 k-mesh) and 1.8 min (4×4×4 k-mesh) on 16 vCPUs.", "r²SCAN single point (74 atoms, 5×5×5 k-mesh): 1.9 min on 16 vCPUs (AMD EPYC).", "Together these used 74 vCPU-minutes."]}}